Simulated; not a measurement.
{"material": "amorphous SiO₂/largely crystalline HfO₂ with an oxide layer of 75% Pm and 25% Sn", "family": "dipole layers between amorphous silica and largely crystalline hafnia", "design": {"dopant": "Sn", "codopant": "Pm", "share": 75}, "added_cations_1e14_per_cm2": {"Pm": 5.44, "Sn": 1.81}, "method": "Learned potentials made this structure. NEP89 quenched the two films, and PET-MAD relaxed them, and then, with every mass set to 25 u, melted the middle of the stack at 5000 K, held it at 3200 K for 4.5 ps, cooled it to 1400 K in 9 ps and then to 100 K, and relaxed it. r²SCAN in our DFT code at 500 eV (PAW, Γ point, dipole correction) then relaxed it for up to 12 steps, towards 0.12 eV/Å. Atoms tagged 0 stayed where the potentials put them, and those tagged 2 moved as one body. The undoped stacks' and crystalline oxides' values were calculated beforehand in our DFT code, with the same PAW files. A threshold shift is the vacuum step of a blank, which is the same stack with a layer of HfO₂, less this stack's. The learned potential is poor for open 4f shells, so it melted La in place of Pm, and only the DFT relaxation tells the two apart. There Pm is trivalent, with its 4f electrons held in the core, so their levels are left out of the gap.", "check_against_measurements": "This method missed its check: for six elements, differences between mean shifts were 0.32 V off, where 0.25 was allowed and predicting no change gives 0.44. That supports a large change's direction, and not its size. The other quantities are unchecked. No measured shift was compared for Pm. No measured shift was compared for Sn.", "limits": "There is no silicon channel, gate metal or fixed charge, and the layer was put at the interface by hand. The potentials have no explicit long-range electrostatics. PET-MAD's energies favour large dipoles more than r²SCAN's do, so it probably exaggerates differences between layers. The slab's free faces can set its gap. The melt's height is fixed by an assumed volume for each oxide, which the added thickness mostly repeats.", "note": "This is one small glass. Its step scatters from glass to glass by 0.6 to 1.2 V, depending on the layer, so only the mean of many is a prediction. A state's shares are as our DFT code divides it among the atoms, and another division would give other shares.", "caution": "Some of these results are doubtful; see the notes after them.", "zero_of_the_shifts": "The blank only adds HfO₂ to HfO₂, which should shift nothing, yet its vacuum step lies 0.26 ± 0.05 V from that of the stack with no layer, for an unknown cause. So the zero of these shifts is unsure by about that much, and those from the blank were mostly more negative than the measured ones.", "threshold_shift_of_all_cells_V": {"mean": -0.425, "standard_error": 0.08, "cells": 123, "mean_from_the_stack_with_no_layer": -0.168}, "r2SCAN": {"vacuum_step_hafnia_less_silica_eV": 0.564, "slab_gap_eV": 0.953, "highest_filled_state_shares": {"Si": 0.0, "O": 0.95, "Hf": 0.05, "Pm": 0.0, "Sn": 0.0}, "lowest_empty_state_shares": {"Si": 0.07, "O": 0.51, "Hf": 0.0, "Pm": 0.0, "Sn": 0.42}, "threshold_shift_V": -2.539, "largest_force_left_eV_per_angstrom": 0.878, "dopants": {"Pm": {"effective_coordination_number": 5.18, "oxygen_bond_angstrom": 2.345, "share_of_its_oxygens_on_Si": 0.54, "share_of_its_oxygens_on_Hf": 0.46}, "Sn": {"effective_coordination_number": 4.88, "oxygen_bond_angstrom": 2.034, "share_of_its_oxygens_on_Si": 0.64, "share_of_its_oxygens_on_Hf": 0.27}}, "Si_O_Si_bridges": 39, "oxygens_on_one_Si": 18, "O_O_bonds": 0}, "structure_from_the_learned_potentials": {"cell_angstrom": [10.5, 10.5, 30.0], "elements": "Si Si O O O Si O Si Si O O Si O O Si O O O O O O Si O O Si Si Si Si O O O Si O O O O Si O Si O O O O O Si O O O Si O O Si O Si O O Si O O O Si O Si O O O O O Si O Si O O O O Hf O Hf O Hf O O Hf O Hf Hf O O Hf O O O Hf O Hf O Hf O O O Hf O Hf O Hf Hf O Hf O O O O O O O O O O O O Hf O O O O Hf Hf O O Hf O O O Hf Hf Hf O Hf O O Hf O O O Pm O O Sn O Pm O Sn O O O O O O Pm O O Pm Pm O Pm", "tags": "011011000100011110110110101111011001110111111100100100111010000011000100212111112222122221121212211111221112212111212121221212121222212221112211111111111111111111111", "positions_angstrom": [[5.265, 9.789, 6.495], [7.485, 5.818, 9.57], [8.104, 2.658, 9.697], [4.364, 3.748, 6.9], [8.553, 5.124, 10.612], [8.325, 6.848, 14.336], [2.082, 4.79, 7.551], [4.171, 7.804, 8.508], [0.012, 1.104, 7.222], [2.345, 3.298, 14.432], [4.382, 6.175, 8.228], [0.307, 8.926, 6.23], [2.952, 1.602, 7.705], [8.773, 1.79, 13.286], [9.085, 9.299, 11.261], [9.299, 7.096, 17.324], [4.171, 2.497, 12.792], [5.263, 8.869, 7.873], [10.095, 3.056, 11.321], [7.504, 9.143, 11.608], [6.665, 4.502, 9.021], [1.027, 7.984, 12.555], [1.794, 2.95, 9.447], [0.81, 10.486, 6.334], [9.841, 1.597, 12.119], [8.231, 9.89, 6.467], [3.61, 2.206, 14.27], [6.569, 7.804, 11.851], [0.869, 4.988, 15.68], [6.933, 6.563, 18.333], [0.596, 0.721, 8.72], [4.924, 3.89, 12.349], [7.257, 4.023, 19.085], [3.448, 6.298, 5.859], [4.139, 8.991, 5.569], [7.303, 7.112, 13.13], [1.542, 0.143, 13.612], [5.995, 3.291, 11.235], [2.056, 1.378, 9.038], [4.075, 9.748, 18.963], [9.386, 8.363, 9.995], [0.28, 2.374, 15.928], [6.665, 6.877, 10.492], [2.944, 0.707, 14.185], [9.279, 3.769, 10.096], [0.845, 1.267, 12.653], [1.498, 8.148, 5.439], [10.365, 4.466, 9.027], [7.912, 6.207, 17.096], [6.758, 9.815, 5.809], [2.825, 8.132, 7.65], [6.479, 3.089, 9.729], [8.307, 6.558, 8.32], [2.994, 7.885, 6.042], [4.008, 8.202, 10.028], [2.742, 0.494, 10.138], [1.458, 3.508, 15.847], [8.932, 0.849, 6.859], [10.038, 8.687, 12.42], [9.318, 9.075, 5.541], [3.603, 5.219, 7.12], [0.397, 2.699, 7.112], [4.455, 2.186, 7.507], [5.073, 0.924, 6.67], [5.776, 4.52, 13.546], [1.995, 9.332, 12.696], [5.297, 2.321, 8.906], [10.45, 8.149, 7.649], [1.056, 3.74, 8.22], [1.278, 7.104, 13.913], [9.045, 8.014, 8.478], [8.076, 9.159, 7.9], [2.134, 5.648, 24.501], [6.136, 9.752, 15.054], [9.13, 5.648, 24.497], [0.351, 6.881, 15.743], [3.927, 1.851, 18.834], [4.004, 5.745, 20.453], [2.091, 1.891, 20.651], [7.329, 0.417, 20.324], [9.123, 2.838, 24.557], [2.129, 0.397, 24.507], [0.381, 1.689, 24.135], [0.385, 0.436, 22.551], [0.414, 0.662, 20.359], [9.137, 9.527, 23.037], [9.135, 0.399, 24.509], [0.38, 3.162, 22.749], [3.882, 6.938, 24.133], [7.43, 9.269, 18.983], [5.768, 6.882, 20.567], [5.632, 8.088, 24.56], [7.384, 5.584, 20.337], [5.628, 0.397, 24.493], [2.272, 8.641, 18.531], [7.39, 0.43, 22.551], [2.133, 4.275, 23.03], [9.102, 4.532, 20.985], [2.131, 4.794, 20.844], [8.272, 4.686, 16.74], [5.56, 3.004, 19.417], [5.634, 9.654, 20.886], [9.127, 4.273, 23.031], [7.368, 5.684, 22.551], [0.214, 5.673, 20.353], [3.822, 0.571, 20.472], [9.048, 1.542, 20.142], [5.625, 4.277, 23.034], [2.134, 2.84, 24.558], [2.52, 10.286, 17.063], [2.132, 8.09, 24.559], [3.589, 7.276, 19.291], [2.156, 9.794, 20.852], [0.713, 1.748, 18.538], [7.386, 8.408, 22.748], [9.25, 9.637, 20.843], [5.627, 5.646, 24.512], [9.279, 8.03, 14.857], [3.87, 0.428, 22.546], [7.685, 1.949, 15.956], [5.633, 9.519, 23.03], [5.625, 2.838, 24.558], [0.792, 7.401, 19.478], [3.883, 8.404, 22.74], [1.696, 7.724, 16.829], [3.877, 1.688, 24.127], [2.146, 3.26, 19.049], [3.879, 3.152, 22.732], [5.61, 4.427, 20.976], [7.381, 6.937, 24.135], [0.385, 8.408, 22.738], [0.386, 5.685, 22.546], [7.375, 3.158, 22.738], [9.401, 8.498, 19.066], [0.385, 6.941, 24.129], [2.134, 9.526, 23.032], [3.886, 5.681, 22.549], [5.583, 8.278, 19.09], [5.628, 1.696, 20.897], [9.355, 10.471, 17.067], [7.378, 1.691, 24.129], [9.137, 8.088, 24.561], [3.989, 4.37, 19.025], [3.712, 4.846, 11.852], [5.138, 7.872, 14.942], [0.522, 9.762, 18.823], [4.68, 2.214, 15.426], [0.739, 0.538, 16.834], [6.685, 1.416, 18.596], [1.614, 4.921, 12.404], [5.136, 8.157, 12.438], [4.209, 9.922, 11.129], [9.199, 5.537, 14.132], [0.55, 10.286, 14.825], [8.937, 6.896, 20.176], [7.221, 6.691, 15.623], [0.44, 4.393, 18.876], [1.31, 6.897, 11.421], [8.37, 10.469, 14.989], [5.065, 8.377, 17.112], [9.395, 0.379, 11.124], [7.674, 3.64, 14.56], [4.921, 0.479, 16.91], [2.447, 3.298, 17.061], [8.872, 2.67, 17.965]]}, "structure_after_r2SCAN": {"cell_angstrom": [10.5, 10.5, 30.0], "elements": "Si Si O O O Si O Si Si O O Si O O Si O O O O O O Si O O Si Si Si Si O O O Si O O O O Si O Si O O O O O Si O O O Si O O Si O Si O O Si O O O Si O Si O O O O O Si O Si O O O O Hf O Hf O Hf O O Hf O Hf Hf O O Hf O O O Hf O Hf O Hf O O O Hf O Hf O Hf Hf O Hf O O O O O O O O O O O O Hf O O O O Hf Hf O O Hf O O O Hf Hf Hf O Hf O O Hf O O O Pm O O Sn O Pm O Sn O O O O O O Pm O O Pm Pm O Pm", "tags": "011011000100011110110110101111011001110111111100100100111010000011000100212111112222122221121212211111221112212111212121221212121222212221112211111111111111111111111", "positions_angstrom": [[5.265, 9.789, 6.495], [7.47, 5.824, 9.561], [8.091, 2.672, 9.732], [4.364, 3.748, 6.9], [8.53, 5.145, 10.611], [8.268, 6.496, 14.126], [2.082, 4.79, 7.551], [4.171, 7.804, 8.508], [0.012, 1.104, 7.222], [2.36, 2.51, 14.185], [4.382, 6.175, 8.228], [0.307, 8.926, 6.23], [2.952, 1.602, 7.705], [8.769, 1.576, 13.186], [9.03, 9.251, 11.216], [9.354, 6.519, 17.129], [4.515, 2.121, 12.723], [5.263, 8.869, 7.873], [10.088, 2.998, 11.306], [7.46, 9.155, 11.599], [6.665, 4.502, 9.021], [0.751, 7.586, 12.382], [1.795, 2.926, 9.452], [0.81, 10.486, 6.334], [9.782, 1.484, 11.976], [8.231, 9.89, 6.467], [3.696, 1.563, 13.99], [6.508, 7.853, 11.789], [1.021, 4.438, 15.075], [7.01, 5.818, 18.137], [0.596, 0.721, 8.72], [4.932, 3.7, 12.481], [7.361, 3.246, 18.794], [3.448, 6.298, 5.859], [4.139, 8.991, 5.569], [7.083, 7.01, 13.066], [1.449, -0.213, 13.228], [5.976, 3.405, 11.235], [2.056, 1.378, 9.038], [4.164, 9.02, 18.792], [9.373, 8.291, 9.998], [0.33, 1.863, 15.778], [6.592, 6.92, 10.433], [3.116, 0.107, 13.182], [9.275, 3.796, 10.105], [0.78, 0.991, 12.392], [1.498, 8.148, 5.439], [10.365, 4.466, 9.027], [8.005, 5.586, 16.91], [6.758, 9.815, 5.809], [2.825, 8.132, 7.65], [6.467, 3.107, 9.751], [8.307, 6.558, 8.32], [2.994, 7.885, 6.042], [3.848, 8.118, 10.028], [2.874, 0.486, 10.161], [1.523, 2.946, 15.603], [8.932, 0.849, 6.859], [9.913, 8.567, 12.396], [9.318, 9.075, 5.541], [3.603, 5.219, 7.12], [0.397, 2.699, 7.112], [4.455, 2.186, 7.507], [5.073, 0.924, 6.67], [5.773, 4.261, 13.718], [1.802, 8.946, 12.177], [5.297, 2.321, 8.906], [10.45, 8.149, 7.649], [1.056, 3.74, 8.22], [1.203, 6.868, 13.772], [9.045, 8.014, 8.478], [8.076, 9.159, 7.9], [2.235, 4.798, 24.292], [6.292, 9.2, 15.01], [9.23, 4.798, 24.288], [0.323, 6.333, 15.604], [3.995, 1.129, 18.588], [4.117, 4.963, 20.26], [2.191, 1.129, 20.446], [7.421, -0.352, 20.122], [9.224, 1.988, 24.348], [2.229, -0.453, 24.298], [0.481, 0.839, 23.926], [0.485, -0.414, 22.342], [0.493, -0.078, 20.161], [9.237, 8.676, 22.828], [9.235, -0.451, 24.299], [0.481, 2.312, 22.539], [3.982, 6.087, 23.924], [7.546, 8.493, 18.809], [5.875, 6.067, 20.388], [5.732, 7.237, 24.351], [7.493, 4.733, 20.162], [5.728, -0.453, 24.284], [2.33, 7.937, 18.467], [7.49, -0.42, 22.342], [2.233, 3.425, 22.82], [9.202, 3.693, 20.759], [2.233, 3.98, 20.583], [8.534, 4.128, 16.498], [5.664, 2.234, 19.169], [5.75, 8.84, 20.679], [9.228, 3.423, 22.822], [7.468, 4.834, 22.342], [0.298, 4.873, 20.179], [3.887, -0.144, 20.284], [9.134, 0.764, 19.869], [5.725, 3.427, 22.824], [2.235, 1.989, 24.348], [2.609, 9.56, 16.822], [2.232, 7.24, 24.35], [3.676, 6.537, 19.134], [2.217, 8.999, 20.533], [0.842, 1.072, 18.339], [7.487, 7.558, 22.539], [9.359, 8.875, 20.672], [5.728, 4.795, 24.302], [9.255, 7.608, 14.721], [3.97, -0.422, 22.336], [7.632, 1.53, 15.769], [5.733, 8.669, 22.821], [5.725, 1.988, 24.348], [0.872, 6.666, 19.359], [3.983, 7.554, 22.531], [1.667, 7.015, 16.704], [3.977, 0.838, 23.918], [2.257, 2.579, 18.831], [3.979, 2.302, 22.523], [5.722, 3.6, 20.747], [7.482, 6.087, 23.926], [0.485, 7.558, 22.529], [0.487, 4.835, 22.337], [7.475, 2.308, 22.529], [9.491, 7.714, 19.009], [0.485, 6.091, 23.92], [2.234, 8.675, 22.822], [3.987, 4.831, 22.34], [5.681, 7.518, 19.004], [5.717, 0.902, 20.648], [9.427, 10.154, 16.758], [7.478, 0.841, 23.92], [9.237, 7.237, 24.351], [4.132, 3.64, 18.796], [3.585, 4.534, 12.177], [5.281, 7.313, 14.937], [0.517, 9.055, 18.539], [4.459, 1.204, 15.296], [0.867, -0.075, 16.67], [6.763, 0.612, 18.352], [1.445, 4.651, 12.686], [5.052, 8.467, 12.259], [3.613, 9.525, 11.318], [9.109, 5.204, 13.726], [0.733, 9.882, 14.56], [9.018, 6.071, 20.013], [7.271, 6.09, 15.44], [0.499, 3.669, 18.642], [0.906, 6.426, 11.327], [8.358, 10.149, 14.845], [5.174, 7.69, 16.992], [9.325, 0.307, 10.94], [7.713, 3.302, 14.517], [5.022, -0.309, 16.884], [2.5, 2.919, 16.826], [8.973, 1.932, 17.742]]}, "notes_on_the_results": {"known_limit": "Where our DFT code holds a lanthanide's 4f shell in the core, it uses pslibrary's PAW files with an added f projector. That projector was set by agreement with VASP, so a repeat in VASP isn't wholly independent. "}, "run_times": ["melt and quench of 2 cells with the learned potential PET-MAD, 64 runs (165 atoms): 2,199 to 6,314 s each on 4 vCPUs (AMD EPYC, Intel Xeon).", "r²SCAN relaxation in our DFT code, 126 runs (165 atoms): 157 to 1,215 s each on 16 vCPUs (AMD EPYC, Intel Xeon).", "HSE06 single point in our DFT code, 4 runs (165 atoms): 413 to 1,012 s each on 16 vCPUs (AMD EPYC, Intel Xeon)."]}